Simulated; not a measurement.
{"formula": "Ti3VSb2(PO4)6", "space_group": "R3", "property": "effective masses", "method": {"name": "r²SCAN+U without spin–orbit coupling or phonons, as the bare bands' conductivity masses, averaged over each edge's carriers at 300 K", "program": "The DFT code and BoltzTraP2 26.3.1"}, "notes": ["A carrier's mass is the harmonic mean over directions.", "The distance to the next band is the least at one k-point, among the states within 0.1 eV of the edge.", "The masses are averaged over magnetic domains.", "A density-of-states mass is that of one band with both spins which would hold as many carriers.", "The moments are held in their order, which a real crystal may have lost at 300 K. Another order, even of nearly the same energy, can halve or double a heavy mass.", "Values are capped at 50 mₑ. A heavier mass is only rough, and the interpolation's noise can make it far too light.", "These masses can depend strongly on the U, and with the same U two codes differed by a quarter in one of our tests. Real carriers in such a crystal may hop as small polarons, which are left out.", "Coordinates of k are in the reciprocal axes of the conventional cell.", "The remaining notes are on the crystal's structure and ground state.", "In our tests on oxides, the gap in r²SCAN with a U missed measured ones by 0.5 eV on average, and was about as often too wide as too narrow.", "r²SCAN+U can choose the wrong magnetic order, or give one to a crystal that really has none."], "caution": "Some of these results are doubtful; see the notes after them.", "values": {"electron_mass_mₑ": "over 50", "electron_masses_by_direction_mₑ": {"in the ab plane": "over 50", "along c": 40}, "electron_density_of_states_mass_mₑ": 15, "effective_density_of_conduction_states_at_300_K_per_cm3": 1.4e+21, "conduction_bottom_at": "zone-boundary point k = (0.5, 0, 0.5)", "distance_to_the_next_conduction_band_of_its_spin_eV": 0.0, "distance_to_the_conduction_bottom_of_the_other_spin_eV": 0.08, "hole_mass_mₑ": 33, "hole_masses_by_direction_mₑ": {"in the ab plane": "over 50", "along c": 16}, "hole_density_of_states_mass_mₑ": 15, "effective_density_of_valence_states_at_300_K_per_cm3": 1.5e+21, "valence_top_at": "near k = (0, 0.01, 1.39)", "distance_to_the_next_valence_band_of_its_spin_eV": 0.0, "distance_to_the_valence_top_of_the_other_spin_eV": 0.74}, "structure": {"cell": {"a": 8.669, "c": 22.238}, "sites": [["Ti", "3a", 0, 0, 0], ["Ti", "3a", 0, 0, 0.2015], ["Ti", "3a", 0, 0, 0.5045], ["V", "3a", 0, 0, 0.7039], ["Sb", "3a", 0, 0, 0.3686], ["Sb", "3a", 0, 0, 0.8612], ["P", "9b", 0.0015, 0.7122, 0.0976], ["P", "9b", 0.0373, 0.3683, 0.2639], ["O", "9b", 0.019, 0.2097, 0.5404], ["O", "9b", 0.0208, 0.8088, 0.0387], ["O", "9b", 0.019, 0.8241, 0.1526], ["O", "9b", 0.0305, 0.8321, 0.7684], ["O", "9b", 0.1366, 0.442, 0.3215], ["O", "9b", 0.1589, 0.4864, 0.9219], ["O", "9b", 0.1703, 0.6839, 0.0987], ["O", "9b", 0.1756, 0.4837, 0.5983]], "relaxed_in": "r²SCAN+U (U = 1.4 eV on Ti and 1 eV on V)", "starting_structure": "a calculated one from the Alexandria database"}, "ground_state": {"method": "r²SCAN+U", "program": "dft", "energy_above_hull_meV_per_atom": 83, "magnetic_order": "ferrimagnetic", "kind_of_order_is_decided_in_this_method": false}, "notes_on_the_results": {"notes": ["Electrons, whose edge lies at the zone-boundary point k = (0.5, 0, 0.5): 61 mₑ in the ab plane and 40.2 along c, with a harmonic mean of 52. Their density-of-states mass, that of one band with both spins which would hold as many carriers as all their valleys do, is 14.6 mₑ. At the edge's own wavevector, the next band of its spin lies 0.04 eV higher. Among the states within 0.1 eV of the edge, that vertical distance falls to zero. The other spin's edge lies about 0.08 eV higher.", "Holes, whose edge lies at a point near k = (0, 0.01, 1.39): 70 mₑ in the ab plane and 16.1 along c, with a harmonic mean of 33.2. Their density-of-states mass, that of one band with both spins which would hold as many carriers as all their valleys do, is 15.3 mₑ. At the edge's own wavevector, the next band of its spin lies 0.01 eV lower. Among the states within 0.1 eV of the edge, that vertical distance falls to zero. The other spin's edge lies about 0.74 eV lower.", "The gap of these bands, 0.34 eV, is well under HSE06's, 0.97, but HSE06 can overstate the gaps of such compounds, so either may be the nearer.", "The real crystal may be a metal, without these band edges.", "The interpolation failed our checks on a uniform k-mesh of 125 points, so these masses are from one of 343, with any finer points near the band edges.", "The remaining notes are on the crystal's structure and ground state.", "The magnetic order is undecided, since the lowest states are too close to rank with confidence."], "on_the_method": {"known_error": "We have no test on magnets or on bands as narrow as its electrons' and holes', whose masses depend strongly on the functional and the U, and whose real carriers often hop as small polarons."}}, "run_times": {"this_property": ["r²SCAN+U single point with band energies, 12 runs (36 atoms, 90 k-points, spin-polarised): from 51 s (bands at 1 k-point) to 5.8 min (bands at 320 k-points) on 16 vCPUs (AMD EPYC), summing to 44 min.", "BoltzTraP2, band interpolation and Boltzmann transport, 2 runs (36 atoms, 11 bands): 5 s (199 irreducible k-points) and 25 s (987 irreducible k-points) on 4 vCPUs (AMD EPYC).", "Together these used 12 vCPU-hours."]}}